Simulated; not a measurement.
{"formula": "LiCeZnAs2", "space_group": "P3m1", "property": "band gap", "method": {"name": "HSE06, without phonons or spin–orbit coupling", "program": "dft", "known_error": "We have no test on such magnets, and in our tests on 44 magnetic insulators of 3d metals HSE06 missed the measured gap by 0.7 eV on average."}, "notes": ["Whether the gap is direct is judged in the zone of the magnetic cell, which is 4 times as large as the crystal's primitive cell and folds its bands.", "The remaining notes are on the crystal's structure and ground state.", "r²SCAN leaves the 4f electron of trivalent Ce at the Fermi level, which can make an insulator a metal. A partly filled 4f shell has several states in r²SCAN, and a calculation can end in one that is up to 0.1 eV per atom above the lowest.", "r²SCAN can choose the wrong magnetic order, or give one to a crystal that really has none."], "values": {"band_gap_eV": 1.11, "gap_type": "indirect", "least_direct_gap_eV": 1.3}, "structure": {"cell": {"a": 4.252, "c": 6.926}, "sites": [["Li", "1a", 0, 0, 0], ["Ce", "1b", "1/3", "2/3", 0.365], ["Zn", "1c", "2/3", "1/3", 0.7558], ["As", "1a", 0, 0, 0.6284], ["As", "1c", "2/3", "1/3", 0.117]], "relaxed_in": "r²SCAN", "starting_structure": "a calculated one, made by putting other elements into a structure from the Materials Project or the Crystallography Open Database and relaxing it with the learned potential PET-OMat"}, "ground_state": {"method": "r²SCAN", "program": "dft", "energy_above_hull_meV_per_atom": 16, "band_gap_eV": 0.49, "magnetic_order": "antiferromagnetic"}, "run_times": {"this_property": ["HSE06 single point with band energies (20 atoms, 18 k-points, bands at 5 k-points, spin-polarised): 26 min on 16 vCPUs (Intel Xeon)."]}}